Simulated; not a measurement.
{"formula": "La6FeCoIn2", "space_group": "I4mm", "property": "surface energy and work function", "of": {"face": "(1 1 0)", "terminations": ["La2In2, with La4FeCo at 2.65 Å beneath it as cut", "La4FeCo, with La2In2 at 2.65 Å beneath it as cut"]}, "method": {"name": "r²SCAN on a slab", "program": "dft", "known_error": "In our r²SCAN tests, work functions were 0.2 eV too low on average and up to 0.7 (37 faces of 16 crystals), and five elements' mean surface energies within 21% of measurement; compounds' are untested."}, "notes": ["The slab has no spin, so any moment that Fe or Co would take up at the face is left out.", "The surface stress is rough: in our test on one face of a metal, it went from 0.8 to 1.9 N/m with the mesh and the thickness.", "The cut breaks 14.4 La–In (3.71 to 3.75 Å), 14.4 La–La (3.68 to 3.79 Å), 1.8 La–Co (2.66 Å) and 1.8 La–Fe (2.65 Å) bonds per nm², for the two new faces together.", "The slab's two sides differ, so its energy and stress are their means, and any pair of numbers is in the order of the terminations.", "The slab is bare and stoichiometric. A learned potential (PET-OMat) chose its cut and starting positions, from which r²SCAN relaxed it, with its middle held. A reconstruction may have been missed, and no other thickness was tried.", "The remaining notes are on the crystal's structure and ground state.", "r²SCAN puts the magnetic metals Cr, Fe and Co too low in energy beside many of their compounds, so one that has been made can seem unstable, most of all where that element is among its competing phases."], "values": {"mean_surface_energy_J_per_m2": 0.74, "work_function_eV": [2.86, 3.01], "mean_tensile_surface_stress_averaged_over_directions_N_per_m": 0.7, "outer_atoms_move_out_from_slab_middle_A": [{"La": 0.09, "In": -0.35}, {"La": -0.13, "Fe": -0.27, "Co": -0.19}]}, "structure": {"cell": {"a": 7.485, "c": 10.526}, "sites": [["La", "2a", 0, 0, 0.006], ["La", "2a", 0, 0, 0.5], ["La", "8c", 0.2491, 0.2491, 0.2493], ["Fe", "2a", 0, 0, 0.2288], ["Co", "2a", 0, 0, 0.7468], ["In", "4b", 0, 0.5, 0.4968]], "relaxed_in": "r²SCAN", "starting_structure": "a calculated one from the Alexandria database", "slab": {"atoms": 30, "thickness_A": 15.9, "surface_cell": {"a": 7.46, "b": 7.46, "gamma": 89.7}}}, "ground_state": {"method": "r²SCAN", "program": "dft", "energy_above_hull_meV_per_atom": 121, "magnetic_order": "none"}, "run_times": {"this_property": ["The learned potential PET-OMat, first guess at the structure, which DFT may not use (10 atoms): 10 s on 4 vCPUs (AMD EPYC).", "The learned potential PET-OMat, screening and relaxations of candidate slabs, 3 runs (at most 112 atoms): from 67 s (1 face) to 5.5 min (12 faces) on 16 vCPUs, summing to 7.7 min.", "r²SCAN relaxation in a fixed cell, 5 runs (30 atoms, 25 k-points, cell with vacuum): from 85 s (8 steps) to 5.4 min (7 steps) on 16 vCPUs (Intel Xeon), summing to 17 min.", "r²SCAN single point, 8 runs: from 36 s to 3.1 min (both of those: 30 atoms, 64 k-points, cell with vacuum) on 16 vCPUs, summing to 14 min.", "Together these used 10 vCPU-hours.", "These runs were for 5 cuts of its faces together."]}}